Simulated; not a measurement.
{"step": "the O vacancy + H₂ → 2 H on its cations", "site": "a vacancy of O", "place": "0.2 Å into the monoclinic ZrO₂ from interface 1, monoclinic ZrO₂(001) under amorphous SiO₂", "stack": "monoclinic ZrO₂(001) on amorphous SiO₂", "series": ["the reactions of one O vacancy (at O227, a vacancy of O) in a stack of monoclinic ZrO₂(001) on amorphous SiO₂, by the reagent", "the O vacancy + H₂ → 2 H on its cations, at the vacancy that O227 leaves in a stack of monoclinic HfO₂(001) on amorphous SiO₂, and in stacks of the same bonding, by the share of Zr among Hf and Zr"], "model": "The clean cell has 267 atoms and is 11.6 × 11.7 Å in the plane. It repeats 13 Å of monoclinic ZrO₂ and 14 Å of amorphous SiO₂, with no vacuum. The periodic stack has 13 Å of monoclinic ZrO₂(001), at its own lattice, and 14 Å of amorphous SiO₂, with two abrupt interfaces and no hydrogen. The glass was melted and quenched between the crystal's faces, with springs to keep the crystal whole, on the learned potential NEP89, and then annealed on the learned potential PET-MAD, while a restraint kept the layers from polarising along the normal. This one was chosen from 8 that r²SCAN relaxed, by their energies, gaps, built-in fields and odd coordinations. It was made with Hf, of which Zr then replaced all. r²SCAN aged it by keeping whichever of 419 local disturbances lowered it, and relaxed its atoms and its period. It is one model of many possible local structures.", "method": "Plane-wave PAW DFT in our DFT code, with waves that fade out about a cutoff of 510 eV and end at 561, the one k-point (¼, ¼, ¼) and 0.01 eV of Gaussian smearing. A model of springs sketched routes for this step, with its possible partners and the sides from which they meet. PET-MAD and another learned potential followed those, and proposed 2 routes. The meta-GGA r²SCAN took a single point at each one's top, and relaxed the ends of the lowest 1, with all atoms free in a fixed lattice. It ran a climbing-image nudged elastic band of five inner images on 1 of them. The screened hybrid HSE06 then relaxed that route's ends and band again. The values in the double range-separated hybrid HISS are single points on HSE06's structures. The values in r²SCAN+rVV10 and the GGA RPBE are single points on r²SCAN's structures. The periodic images of each stage's fitted dipole are removed by this study's own model of layered dielectrics. Every functional's start, top and end were solved with a search for lower electronic states. This is one step at one site of one model, and another mechanism can be lower. The energies have no vibrations, tunnelling or temperature.", "known_errors": "Against 10 measured activation energies of H₂'s reaction with dangling bonds and of the H's loss, with zero-point terms, HSE06 was 0.35 eV off on average (16% of their size). That missed our marks, but beat predicting no change between like cases. The others' mean misses were: HISS 0.36 eV (17%), r²SCAN 0.39 eV (18%). At the Si and Ge of a channel, its barriers counted from H₂ in the gas were on average 0.33 eV too low (21%), and its energies to free an H atom 0.48 eV too high (18%). Some of the measured barriers count from H₂ dissolved in the oxide, which could move that first error by 0.1 eV (6%) either way. Those are all in Si, SiGe, SiC or SiO₂, and no other material's, passivant's or step's energy was checked. In 162 cases drawn at random, a wider search from another seed found a top over 0.1 eV lower in r²SCAN for 11, by up to 1.05 eV (65% of its barrier). In 124 cases, VASP's r²SCAN barrier on the same structures differed by 0.01 eV on average (0.9%). A site alone was relaxed once from the clean stack's structure, with no search for lower forms. ", "conventions": "The reaction energy is the end's less the start's. Each is this route's own local minimum, with the reactants or the products side by side, and their lowest form can lie well under it. Atoms keep their numbers in the clean stack, but for added ones and the site's own H, which follow those, and z runs across the layers. Each near atom is given in one periodic image, so a bond may cross the cell's edge. An IAO charge is an atom's charge in our DFT code's intrinsic atomic orbitals.", "bonds_in_HSE06": {"broken": ["Zr46–Si152", "H268–H269"], "formed": ["Zr41–H269", "Zr46–H269", "Si152–H268"]}, "barrier_eV": {"HSE06": 0.7, "r²SCAN": 0.63, "r²SCAN+rVV10": 0.62, "RPBE": 0.93}, "reverse_barrier_eV": {"HSE06": 1.66, "HISS": 1.9, "r²SCAN": 1.6, "r²SCAN+rVV10": 1.58, "RPBE": 1.38}, "reaction_energy_eV": {"HSE06": -0.97, "HISS": -1.18, "r²SCAN": -0.98, "r²SCAN+rVV10": -0.96, "RPBE": -0.45}, "eV over the neutral site alone and H₂ in the gas": {"start": {"HSE06": 0.01, "HISS": 0.0, "r²SCAN": -0.03, "r²SCAN+rVV10": -0.12, "RPBE": 0.1}, "top": {"r²SCAN": 0.6}, "end": {"HSE06": -0.95, "HISS": -1.18, "r²SCAN": -1.0, "r²SCAN+rVV10": -1.07, "RPBE": -0.35}}, "agreement_of_the_functionals": {"spread_of_the_barrier": "0.31 eV, or 44% of HSE06's barrier", "all_give_the_reaction_energy_one_sign": true}, "paths": {"HSE06": {"distance_along_it_angstrom": [0.0, 1.59, 3.32, 4.86, 6.51, 7.59, 8.59], "uncorrected_energy_eV": [0.0, 0.02, 0.22, 0.39, 0.7, -0.7, -0.97], "lengths_angstrom": {"Zr41–H269": [5.19, 4.42, 3.35, 2.48, 2.19, 1.98, 1.99], "Zr46–Si152": [3.07, 3.07, 3.05, 3.07, 3.27, 3.51, 3.66], "Zr46–H268": [5.13, 4.47, 3.51, 2.82, 2.17, 2.34, 2.64], "Zr46–H269": [5.1, 4.44, 3.9, 3.41, 2.28, 2.15, 2.05], "Si152–H268": [4.06, 3.18, 2.46, 2.34, 1.85, 1.46, 1.46], "H268–H269": [0.74, 0.74, 0.75, 0.76, 0.91, 1.88, 2.18]}}, "r²SCAN": {"distance_along_it_angstrom": [0.0, 1.31, 3.32, 5.05, 6.62, 7.65, 8.64], "uncorrected_energy_eV": [0.0, 0.01, 0.17, 0.38, 0.63, -0.63, -0.98], "lengths_angstrom": {"Zr41–H269": [5.27, 4.67, 3.47, 2.49, 2.18, 1.99, 1.98], "Zr46–Si152": [3.08, 3.08, 3.05, 3.06, 3.24, 3.47, 3.62], "Zr46–H268": [5.21, 4.74, 3.59, 2.81, 2.18, 2.29, 2.58], "Zr46–H269": [5.15, 4.71, 3.96, 3.4, 2.32, 2.17, 2.04], "Si152–H268": [4.1, 3.49, 2.51, 2.33, 1.86, 1.47, 1.46], "H268–H269": [0.74, 0.74, 0.74, 0.76, 0.9, 1.82, 2.16]}}}, "hydrogen's_vibrations_in_r²SCAN": {"moving_atoms_with_all_others_held": ["H268", "H269"], "harmonic_modes_per_cm": {"start": [83, 152, 213, 246, 288, 4409], "top": ["341i", 562, 896, 1113, 1522, 2178], "end": [617, 696, 859, 1048, 1635, 2321], "H₂ in the gas": [4437]}, "zero_point_energy_to_add_eV": {"barrier": {"H": 0.055, "D": 0.039}, "top_over_H₂_in_the_gas": {"H": 0.11, "D": 0.08}, "reverse_barrier": {"H": -0.056, "D": -0.04}, "reaction_energy": {"H": 0.111, "D": 0.078}}}, "rates": {"about": "Estimates as (kT/h) exp(−barrier/kT), with any zero-point term above, and with no entropy or tunnelling. They are for atoms that already lie as at that end, so the supply of a reactant isn't in them. A barrier under 0.15 eV has none, nor has a path with no top between its ends, or an end that is held or that lies over a dip. The isotope ratio is from the harmonic partition functions of the modes above. An error of 0.1 eV is a factor of 18 at 125 °C, and of 6 at 400 °C.", "forward at 125 °C": {"log10_per_second": {"HSE06": 3.4, "HISS": 3.1, "r²SCAN": 4.2, "r²SCAN+rVV10": 4.4, "RPBE": 0.5}, "spread_in_decades": 3.9, "rate_over_that_with_D_for_every_moving_H": 1.7}, "forward at 400 °C": {"log10_per_second": {"HSE06": 7.5, "HISS": 7.3, "r²SCAN": 8.0, "r²SCAN+rVV10": 8.1, "RPBE": 5.8}, "spread_in_decades": 2.3, "rate_over_that_with_D_for_every_moving_H": 1.9}, "reverse at 125 °C": {"log10_per_second": {"HSE06": -7.4, "HISS": -10.4, "r²SCAN": -6.6, "r²SCAN+rVV10": -6.4, "RPBE": -3.8}, "spread_in_decades": 6.6, "rate_over_that_with_D_for_every_moving_H": 1.8}, "reverse at 400 °C": {"log10_per_second": {"HSE06": 1.1, "HISS": -0.7, "r²SCAN": 1.6, "r²SCAN+rVV10": 1.7, "RPBE": 3.2}, "spread_in_decades": 3.9, "rate_over_that_with_D_for_every_moving_H": 1.6}}, "electrons_in_HSE06": {"gap of monoclinic ZrO₂, eV": 5.21, "start": {"iao_charges": {"H268": 0.0, "H269": 0.0, "Si152": 1.0, "Zr46": 1.46, "Zr41": 1.59}, "localised orbitals over the valence edge of monoclinic ZrO₂": [{"eV": 1.77, "spin": "both", "filling": 1.0, "largest_shares": {"Si152": 0.49, "Zr46": 0.12, "O145": 0.09}}]}, "top": {"iao_charges": {"H268": 0.01, "H269": -0.13, "Si152": 1.16, "Zr46": 1.47, "Zr41": 1.56}, "localised orbitals over the valence edge of monoclinic ZrO₂": [{"eV": 1.98, "spin": "both", "filling": 1.0, "largest_shares": {"Si152": 0.29, "H268": 0.17, "H269": 0.16, "O233": 0.06}}]}, "end": {"iao_charges": {"H268": -0.17, "H269": -0.37, "Si152": 1.53, "Zr46": 1.52, "Zr41": 1.57}, "localised orbitals over the valence edge of monoclinic ZrO₂": [{"eV": 0.42, "spin": "both", "filling": 1.0, "largest_shares": {"H269": 0.41, "O249": 0.09, "O94": 0.09}}]}}, "ends_in_HSE06": {"start": [{"atom": "H268", "bonds_angstrom": {"H269": 0.744}}, {"atom": "H269", "bonds_angstrom": {"H268": 0.744}}, {"atom": "Si152", "bonds_angstrom": {"O237": 1.683, "O145": 1.693, "O233": 1.73, "Zr46": 3.073}, "bond_angles_degrees": [88.0, 97.2, 103.1, 106.6, 109.3, 140.3]}, {"atom": "Zr46", "bonds_angstrom": {"O249": 1.9, "O122": 2.024, "O149": 2.109, "O118": 2.158, "O106": 2.225, "Si152": 3.073}}, {"atom": "Zr41", "bonds_angstrom": {"O265": 2.014, "O105": 2.051, "O130": 2.069, "O145": 2.077, "O94": 2.114, "O116": 2.194}}], "end": [{"atom": "H268", "bonds_angstrom": {"Si152": 1.456}}, {"atom": "H269", "bonds_angstrom": {"Zr41": 1.992, "Zr46": 2.049}, "bond_angles_degrees": [159.0]}, {"atom": "Si152", "bonds_angstrom": {"H268": 1.456, "O237": 1.625, "O145": 1.628, "O233": 1.661}, "bond_angles_degrees": [93.5, 105.8, 109.9, 109.9, 118.9, 119.2]}, {"atom": "Zr46", "bonds_angstrom": {"O249": 1.954, "O122": 2.01, "H269": 2.049, "O149": 2.078, "O118": 2.122, "O106": 2.135}}, {"atom": "Zr41", "bonds_angstrom": {"H269": 1.992, "O265": 2.02, "O130": 2.088, "O94": 2.151, "O145": 2.156, "O116": 2.177, "O105": 2.196}}]}, "near_atoms_in_HSE06_angstrom": {"start": {"H269": [0.07, 0.31, 4.01], "H268": [0.8, 0.15, 4.09], "Zr41": [-1.28, 1.64, -0.82], "Zr46": [0.13, -2.25, -0.39], "O130": [0.78, 1.77, -1.06], "O149": [1.57, -1.5, 0.95], "O118": [1.46, -1.17, -1.7], "O145": [-2.45, 0.61, 0.54], "O94": [-0.85, 0.29, -2.39], "Si152": [-1.99, -0.83, 1.31], "O265": [-1.17, 2.86, 0.78], "Zr40": [1.16, 0.77, -2.93], "O122": [-1.66, -2.77, -1.17], "Si161": [1.65, -2.45, 2.26], "Si166": [0.09, 3.46, 1.64], "O233": [-3.38, -1.58, 0.6], "O116": [-3.2, 1.22, -1.79], "O237": [-2.38, -0.53, 2.92], "O249": [0.38, -3.95, 0.42], "O211": [0.18, -2.78, 2.86], "O105": [-1.58, 3.33, -1.95], "O106": [0.64, -3.6, -2.09], "Zr48": [-4.28, 0.02, -0.46], "O260": [-0.08, 3.23, 3.23], "O267": [2.48, -1.79, 3.5], "Zr36": [-1.24, -3.86, -2.95], "Si151": [-3.64, -0.82, 3.91], "Zr45": [0.98, -5.53, -0.59], "O232": [-4.43, -1.98, 3.12], "O140": [-0.44, 2.51, 5.94], "O235": [2.51, -0.5, 6.41]}, "top, those over 0.1 Å from the start": {"H269": [0.0, 0.0, 0.0], "H268": [-0.45, 0.61], "O130": [0.81, 1.92, -1.15], "Si152": [-2.11, -0.83, 1.45], "O237": [-2.48, -0.5, 3.03], "Si151": [-3.75, -0.83, 4.0]}, "end, those over 0.1 Å from the start": {"H269": [-0.52, -0.31, -0.29], "H268": [-0.97, -1.25, 1.62], "Zr41": [-1.17, 1.51, -0.77], "Zr46": [0.23, -2.2, -0.54], "O130": [0.86, 1.83, -1.12], "O118": [1.56, -1.13, -1.79], "O145": [-2.51], "O94": [-0.8, 0.48, -2.62], "Si152": [-2.28, -0.63, 1.61], "Zr40": [1.23, 0.82, -2.99], "Si161": [1.57, -2.52, 2.23], "O233": [-3.33, -1.54, 0.7], "O116": [-3.1, 1.2, -1.73], "O237": [-2.64, -0.33, 3.17], "O211": [0.11, -2.88, 2.87], "O267": [2.38, -1.85, 3.49], "Si151": [-3.89, -0.79, 4.1], "O232": [-4.53, -1.97, 3.2], "O140": [-0.47, 2.39, 5.88], "O235": [2.4, -0.64, 6.44]}}, "run_times": ["r²SCAN relaxation in our DFT code (267 atoms): 86 s on 16 vCPUs (AMD EPYC).", "r²SCAN single point with a search for lower states in our DFT code, 5 runs (266 to 268 atoms): 264 to 972 s each on 16 vCPUs (AMD EPYC).", "sketches of the reaction's routes from a model of springs: 6 s on 2 vCPUs (AMD EPYC).", "searches for saddles and their ends with a learned potential, and not DFT (268 atoms): 37 s on one shared H100.", "r²SCAN single point in our DFT code, 2 runs (268 atoms): 74 to 128 s each on 16 vCPUs (AMD EPYC, Intel Xeon).", "r²SCAN relaxation of a reaction's end in our DFT code, 3 runs (266 to 268 atoms): 285 to 737 s each on 16 vCPUs (Intel Xeon).", "search of the reaction's routes with the learned potential PET-MAD (268 atoms): 975 s on 16 vCPUs (AMD EPYC).", "r²SCAN elastic band in our DFT code (268 atoms): 2,391 s on 16 vCPUs (Intel Xeon).", "HSE06 relaxation in our DFT code (267 atoms): 598 s on 16 vCPUs (AMD EPYC).", "HSE06 single point with a search for lower states in our DFT code (267 atoms): 864 s on 32 vCPUs (AMD EPYC).", "HSE06 relaxation of a reaction's end in our DFT code, 2 runs (268 atoms): 447 to 503 s each on 16 vCPUs (AMD EPYC).", "HSE06 elastic band in our DFT code (268 atoms): 3,751 s on 32 vCPUs (AMD EPYC).", "HSE06 single point with a search for lower states in our DFT code, 4 runs (266 to 268 atoms): 48 to 49 s each on one H100.", "HSE06 relaxation of a reaction's end in our DFT code (266 atoms): 20 s on one H100.", "HISS single point with a search for lower states in our DFT code, 5 runs (266 to 268 atoms): 66 to 82 s each on one H100.", "RPBE single point with a search for lower states in our DFT code, 5 runs (266 to 268 atoms): 131 to 471 s each on 16 vCPUs (AMD EPYC, Intel Xeon).", "r²SCAN+rVV10 single point with a search for lower states in our DFT code, 5 runs (266 to 268 atoms): 170 to 526 s each on 16 vCPUs (AMD EPYC, Intel Xeon).", "r²SCAN displacements of hydrogen in our DFT code, 3 runs (268 atoms): 648 to 1,532 s each on 16 vCPUs (Intel Xeon)."]}